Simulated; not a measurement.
{"formula": "MnNi4Ga3", "space_group": "R-3m", "property": "optical response and colour of a metal", "method": {"name": "r²SCAN", "program": "dft", "known_error": "In our tests on 21 metals, its reflectance near 633 nm missed the measured one by 4 percentage points in the median, but by 19 to 28 in copper, TiN and AuAl₂, and in an earlier test by 38 in VN."}, "notes": ["The spectrum is that of independent particles, without local fields or spin–orbit coupling. The free electrons' damping isn't calculated, but taken as 0.1 eV. The transitions between bands are smeared by 0.1 eV, and their lifetimes, which would smooth peaks and dips, are left out.", "A reflectance is a flat surface's at normal incidence, and the colour is that of its mirror reflection in daylight. They and ε are means over polarisations. The film is free-standing and has that mean ε, and the sunlight is AM1.5G. The sphere is far smaller than the wavelength, and a value for a range is a mean over photon energy.", "These are the figures of the magnetic order that is given, and can change much with that order. The plasma energy and colour can be far off if the moments are false.", "The lowest plasmon is taken as the first energy at which ε₁ rises through zero with an ε₂ under 2, or under 5 if that zero is sharp. The strongest peak of energy loss can lie far higher. Over 8 eV ε₁ often grazes zero, so the plasmon can be many eV wide, and another zero could have counted. Its energy hasn't been tested against measurement.", "The remaining notes are on the crystal's structure and ground state.", "r²SCAN can give a metal moments that are too large, or that the real one lacks, and can choose the wrong order."], "values": {"unscreened_plasma_energy_of_free_electrons_eV": 5.36, "least_unscreened_plasma_energy_over_polarisations_eV": 4.17, "polarisation_of_plasmon_and_onset": "across c", "lowest_plasmon_eV": 15.21, "interband_onset_eV": null, "reflectance_percent": {"450 nm": 44, "550 nm": 44, "633 nm": 47, "650 nm": 48}, "permittivity_at_633_nm": {"ε1": -0.83, "ε2": 12}, "interband_ε2": {"0.5 eV": 80, "0.75 eV": 26, "1 eV": 16, "1.25 eV": 11, "1.5 eV": 12, "2 eV": 11, "3 eV": 10, "5 eV": 8.3}, "plasmonic_quality_−ε1/ε2_at_633_nm": 0.07, "colour_CIELAB": {"L*": 73, "a*": 1, "b*": 1, "C*": 2}, "sunlight_absorbed_by_an_opaque_piece_percent": 40, "daylight_through_a_10_nm_film_percent": 35, "width_of_hyperbolic_range_eV": 0.0, "absorption_of_a_small_sphere_in_water_um2_per_um3": {"400 to 700 nm": 20, "700 to 1350 nm": 8.0}, "mean_interband_ε2_from_800_to_2500_nm": 22}, "structure": {"cell": {"a": 4.072, "c": 20.029}, "sites": [["Mn", "3a", 0, 0, 0], ["Ni", "6c", 0, 0, 0.1276], ["Ni", "6c", 0, 0, 0.3776], ["Ga", "3b", 0, 0, 0.5], ["Ga", "6c", 0, 0, 0.2536]], "relaxed_in": "r²SCAN", "starting_structure": "a calculated one from the Alexandria database"}, "ground_state": {"method": "r²SCAN", "program": "dft", "energy_above_hull_meV_per_atom": 26, "magnetic_order": "ferromagnetic"}, "notes_on_the_results": {"notes": ["The free electrons' plasma energy is 5.36 eV (5.9 across c and 4.2 along c). The plasmon is given for light polarised across c, where the crystal conducts best. That polarisation's ε₁ first rises through zero at 2.02 eV, but with an ε₂ of 12 that is too damped to count as a plasmon. The lowest zero that is sharp, or has little loss, is the plasmon at 15.21 eV.", "Up to 8 eV, the mean ε₂ of the transitions between bands has local peaks of 11 at 3.9 eV and 10 at 5.7 eV. For light polarised across c, the ε₂ of the transitions between bands is already over 1 at 0.3 eV, the lowest energy that is looked at, so no onset is given. A clear window, in which it stays under 1 just above the plasmon, is looked for only where the plasmon lies under 5 eV.", "Between 0.5 and 5 eV, a small sphere of it in water absorbs with its most prominent peak at 3.22 eV, where its cross-section for each volume is 29 μm² per μm³ and ε is 1.6 + 7.9i. By 5 eV that cross-section has risen further, to 50. The sphere's plasmon needs ε₁ near −3.5 and a small ε₂.", "From 4.46 eV to 5.23 eV, ε₁ is negative for one polarisation and positive for another, and that is the widest of several such stretches. But to count as hyperbolic it has to be larger in size than ε₂ in both, and no such range is 0.05 eV wide. Within that stretch it comes nearest at 5.00 eV, where ε is 1.6 + 7.8i across c and −1.2 + 9.2i along c."]}, "run_times": {"this_property": ["r²SCAN single point with independent-particle optics (8 atoms, 864 k-points, 125 bands, k·p interpolation between the k-points, spin-polarised): 3.3 min on 4 vCPUs (AMD EPYC)."]}}